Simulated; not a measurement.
{"formula": "Ga4NbO8", "space_group": "C2/m", "property": "relaxed structure and formation energy", "method": {"name": "r²SCAN", "program": "dft", "known_error": "On oxides and halides in our tests, it missed measured formation enthalpies by 0.07 eV per atom and volumes by 1% on average. Its competing phases and elements may have used any of our builds. Put on one zero, their energies agreed within 0.13 meV per atom in nine of ten, but about one magnetic run in fifty ended in another state."}, "notes": ["A learned potential took the relaxation's first steps, and DFT finished it. No distortion of lower symmetry was looked for, except any that an order of spins or orbitals brings, so the crystal may be unstable against one.", "The hull is built from a list of measured and predicted phases of these elements, in the same method. Most of those were relaxed by a learned potential and then loosely by DFT, which in a few left the potential's cell as it was.", "In our tests the cohesive energies of 22 transition metals missed by 0.4 eV per atom on average, and a compound carries its elements' errors in proportion.", "A label such as Ga1 counts that element's sites, in the structure's order.", "The formation energy is relative to α-Ga, bcc Nb and O₂ molecules.", "Our list of phases has no other structure of this formula, so none was compared.", "Its gap is called direct or indirect in the zone of the magnetic cell, which is twice as large as the crystal's primitive cell and folds its bands.", "r²SCAN can choose the wrong magnetic order, or give one to a crystal that really has none."], "caution": "Some of these results are doubtful; see the notes after them.", "structure": {"cell": {"a": 12.413, "b": 3.01, "c": 9.788, "beta": 125.24}, "sites": [["Ga", "4i", 0.2364, 0, 0.6282], ["Ga", "4i", 0.4603, 0, 0.2903], ["Nb", "2a", 0, 0, 0], ["O", "4i", 0.1057, 0, 0.6777], ["O", "4i", 0.1705, 0, 0.2242], ["O", "4i", 0.3551, 0, 0.5445], ["O", "4i", 0.4372, 0, 0.0889]], "relaxed_in": "r²SCAN", "before_relaxation": {"source": "a calculated one, made by putting other elements into a structure from the Materials Project or the Crystallography Open Database and relaxing it with the learned potential PET-OMat", "space_group": "C2/m", "cell": {"a": 12.578, "b": 3.061, "c": 9.889, "beta": 124.71}, "sites": [["Ga", "4i", 0.2366, 0, 0.6299], ["Ga", "4i", 0.4625, 0, 0.291], ["Nb", "2a", 0, 0, 0], ["O", "4i", 0.1063, 0, 0.6815], ["O", "4i", 0.1688, 0, 0.2232], ["O", "4i", 0.3546, 0, 0.5431], ["O", "4i", 0.436, 0, 0.0858]]}}, "values": {"formation_energy_eV_per_atom": -2.227, "energy_above_hull_meV_per_atom": 32, "cohesive_energy_eV_per_atom": 5.34, "band_gap_eV": 0.33, "gap_is_direct": false, "least_direct_gap_eV": 0.57, "density_g_per_cm3": 5.56, "volume_Å3_per_atom": 11.49, "magnetic_order": "antiferromagnetic", "kind_of_order_is_decided_in_this_method": true, "net_moment_μB_per_formula_unit": 0.0, "dimensions_of_bonding": 3, "is_polar": false, "nearest_neighbours_Å": {"Ga–O": 1.82, "Nb–O": 1.98}, "neighbours": {"Ga1": "6 O (3 at 1.94, 2 at 2.05 and 1 at 2.06 Å) [GaO₆ octahedron, angles 82 to 102°]", "Ga2": "4 O (1 at 1.82, 2 at 1.83 and 1 at 1.89 Å) [GaO₄ tetrahedron]", "Nb": "6 O (2 at 1.98 and 4 at 2.10 Å) [NbO₆ octahedron]", "O1": "3 Ga (2 at 1.83 and 1 at 1.94 Å)", "O2": "2 Ga at 1.94 Å and 1 Nb at 1.98 Å", "O3": "4 Ga (1 at 1.89, 2 at 2.05 and 1 at 2.06 Å)", "O4": "1 Ga at 1.82 Å and 2 Nb at 2.10 Å"}, "shortest_distances_of_other_pairs_Å": {"Ga–Ga": 3.01, "Nb–Nb": 3.01, "Ga–Nb": 3.49}, "lowest_mixture_of_other_formulas": [{"formula": "GaNbO4", "space_group": "C2/m", "share_of_atoms": 0.462, "formation_energy_eV_per_atom": -2.566, "structure_is_from": "the Materials Project"}, {"formula": "Ga2O3", "space_group": "C2/m", "share_of_atoms": 0.385, "formation_energy_eV_per_atom": -2.087, "structure_is_from": "the Materials Project"}, {"formula": "GaO", "space_group": "Pbca", "share_of_atoms": 0.154, "formation_energy_eV_per_atom": -1.769, "structure_is_from": "our own calculations"}], "energy_above_that_mixture_meV_per_atom": 32}, "notes_on_the_results": {"notes": ["Through its 6 O, Ga1 shares edges with 4 Ga, and corners with 5 Ga (Ga–O–Ga 117 to 124°) and 2 Nb. Through its 4 O, Ga2 shares corners with 7 Ga (Ga–O–Ga 111 to 124°) and 2 Nb. Through its 6 O, Nb shares edges with 2 Nb, and corners with 8 Ga.", "In r²SCAN, a gap as narrow as this crystal's is often half the real one, or less."]}, "run_times": {"relaxation_and_ground_state": ["r²SCAN single point, 2 runs (13 atoms): 11 s (225 k-points, light settings) and 13 s (81 k-points, spin-polarised) on 4 vCPUs (AMD EPYC).", "r²SCAN single point, 14 runs (spin-polarised): from 7 s (13 atoms, 240 k-points, light settings) to 49 s (26 atoms, 320 k-points) on 16 vCPUs (AMD EPYC), summing to 3.2 min.", "r²SCAN relaxation, 5 runs (spin-polarised): from 15 s (13 atoms, 240 k-points, 6 steps) to 31 s (13 atoms, 640 k-points, 5 steps) on 16 vCPUs (AMD EPYC), summing to 1.9 min.", "r²SCAN single point with band energies, 2 runs (26 atoms, 320 k-points, spin-polarised): 68 s (bands at 39 k-points) and 2.5 min (bands at 261 k-points) on 16 vCPUs.", "Together these used 2.4 vCPU-hours."]}}